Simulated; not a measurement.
{"material": "K(110) on CoSi(110) (FeSi structure)", "family": "metal films on silicides and a germanide", "design": {"metal": "K(110)", "substrate": "CoSi(110)"}, "interface": "K(110) on CoSi(110) (FeSi structure)", "metal_structure": "bcc", "model": "A clean film on a clean face, at 0 K. It is strained to a common cell with at least six of its atoms to a layer, and never to a smaller one or a multiple of that, even where the two lattices match, so it usually meets the face at many different sites. The work of adhesion is the work to part them, or twice the metal's surface energy if that is less. The contact angle follows from it by the Young–Dupré equation.", "method": "r²SCAN+rVV10 with PAW at 450 eV, in the DFT code. The learned potential PET-MAD searched for the face's reconstruction and the film's placing, and DFT relaxed the lowest that it found, with the ceramic's lower half held and the film's outer layers rigid. There is no dipole correction. Each material's crystal and surface energy, and an insulator's band edges, were calculated once beforehand, and aren't among this design's timed runs.", "check_against_measurements": {"summary": "No measurement of wetting was found for these crystals, so the values are unchecked. On insulating oxides and halides, the same method's changes were 0.73 J/m² off, against 0.84 for predicting none.", "properties": {}}, "caution": "Some of these results are doubtful; see the notes after them.", "work_of_adhesion_J_per_m2": 0.26, "work_to_part_J_per_m2": 1.31, "work_to_part_before_sides_relax_J_per_m2": 1.41, "work_to_part_by_PET_MAD_J_per_m2": 1.12, "given_back_as_sides_relax_J_per_m2": {"film": 0.09, "ceramic": 0.01}, "contact_angle_degrees": 0, "metal_surface_energy_J_per_m2": 0.13, "ceramic_surface_energy_mean_of_both_faces_J_per_m2": 2.45, "first_layer_above_highest_ceramic_atom_angstrom": 1.97, "first_layer_to_nearest_ceramic_atom": {"K–Si": {"least_angstrom": 3.22, "mean_angstrom": 3.33, "film_atoms": 7, "film_atoms_near_the_least": 7, "near_means_within_angstrom": 0.35}, "K–Co": {"least_angstrom": 3.08, "mean_angstrom": 3.18, "film_atoms": 7, "film_atoms_near_the_least": 7, "near_means_within_angstrom": 0.35}}, "in_the_top_angstrom_of_a_cell_of_the_bare_face": "2 Si and 1 Co", "area_angstrom2": 135.4, "film_principal_strains": [0.0291, -0.0543], "angle_as_laid_between_film_shortest_in_plane_bond_and_face_shortest_repeat_degrees": 0.0, "k_mesh": [6, 1, 1], "crystals": ["CoSi is indexed in P213, with a = 4.376 Å, as DFT relaxed it. It started from the Crystallography Open Database's entry 1010036, which PET-MAD relaxed first."], "structure_relaxed_by_PET_MAD": {"cell_angstrom": [[0.0, 4.376, 0.0], [-30.941, 0.0, 0.0], [0.0, 0.0, 33.464]], "elements": ["Si", "Si", "Si", "Si", "Si", "Co", "Co", "Co", "Co", "Co", "Si", "Si", "Si", "Si", "Si", "Co", "Co", "Co", "Co", "Co", "Co", "Co", "Co", "Co", "Co", "Co", "Co", "Co", "Co", "Co", "Si", "Si", "Si", "Si", "Si", "Si", "Si", "Si", "Si", "Si", "Si", "Si", "Si", "Si", "Si", "Co", "Co", "Co", "Co", "Co", "Si", "Si", "Si", "Si", "Si", "Co", "Co", "Co", "Co", "Co", "Co", "Co", "Co", "Co", "Co", "Co", "Co", "Co", "Co", "Co", "Si", "Si", "Si", "Si", "Si", "Si", "Si", "Si", "Si", "Si", "Si", "Si", "Si", "Si", "Si", "Co", "Co", "Co", "Co", "Co", "Si", "Si", "Si", "Si", "Si", "Co", "Co", "Co", "Co", "Co", "Co", "Co", "Co", "Co", "Co", "Co", "Co", "Co", "Co", "Co", "Si", "Si", "Si", "Si", "Si", "Si", "Si", "Si", "Si", "Si", "K", "K", "K", "K", "K", "K", "K", "K", "K", "K", "K", "K", "K", "K", "K", "K", "K", "K", "K", "K", "K", "K", "K", "K", "K", "K", "K", "K"], "positions_angstrom": [[-2.959, 2.656, 5.5], [-9.147, 2.656, 5.5], [-15.336, 2.656, 5.5], [-21.524, 2.656, 5.5], [-27.712, 2.656, 5.5], [-2.418, 0.489, 6.094], [-8.607, 0.489, 6.094], [-14.795, 0.489, 6.094], [-20.983, 0.489, 6.094], [-27.171, 0.489, 6.094], [-0.535, 1.741, 6.042], [-6.723, 1.741, 6.042], [-12.911, 1.741, 6.042], [-19.099, 1.741, 6.042], [-25.287, 1.741, 6.042], [-0.067, 3.885, 6.728], [-6.255, 3.885, 6.728], [-12.443, 3.885, 6.728], [-18.631, 3.885, 6.728], [-24.819, 3.885, 6.728], [-4.607, 1.748, 6.892], [-10.795, 1.748, 6.892], [-16.983, 1.748, 6.892], [-23.171, 1.748, 6.892], [-29.359, 1.748, 6.892], [-2.205, 2.664, 7.656], [-8.393, 2.664, 7.656], [-14.581, 2.664, 7.656], [-20.77, 2.664, 7.656], [-26.958, 2.664, 7.656], [-4.101, 3.984, 7.426], [-10.289, 3.984, 7.426], [-16.477, 3.984, 7.426], [-22.665, 3.984, 7.426], [-28.854, 3.984, 7.426], [-1.541, 0.422, 8.167], [-7.729, 0.422, 8.167], [-13.917, 0.422, 8.167], [-20.105, 0.422, 8.167], [-26.294, 0.422, 8.167], [-30.913, 2.6, 8.536], [-6.16, 2.6, 8.536], [-12.348, 2.6, 8.536], [-18.536, 2.6, 8.536], [-24.724, 2.6, 8.536], [-5.522, 0.472, 9.136], [-11.71, 0.472, 9.136], [-17.898, 0.472, 9.136], [-24.087, 0.472, 9.136], [-30.275, 0.472, 9.136], [-3.682, 1.784, 9.112], [-9.87, 1.784, 9.112], [-16.058, 1.784, 9.112], [-22.246, 1.784, 9.112], [-28.435, 1.784, 9.112], [-3.094, 3.92, 9.768], [-9.282, 3.92, 9.768], [-15.47, 3.92, 9.768], [-21.658, 3.92, 9.768], [-27.847, 3.92, 9.768], [-1.537, 1.728, 10.031], [-7.721, 1.728, 10.024], [-13.917, 1.729, 10.032], [-20.099, 1.73, 10.024], [-26.288, 1.726, 10.025], [-5.303, 2.662, 10.675], [-11.5, 2.662, 10.656], [-17.682, 2.664, 10.676], [-23.875, 2.66, 10.661], [-30.06, 2.66, 10.658], [-0.96, 3.972, 10.691], [-7.139, 3.972, 10.687], [-13.342, 3.973, 10.692], [-19.519, 3.974, 10.687], [-25.71, 3.97, 10.683], [-4.66, 0.413, 11.272], [-10.853, 0.406, 11.238], [-17.041, 0.416, 11.274], [-23.232, 0.406, 11.247], [-29.414, 0.404, 11.242], [-3.079, 2.61, 11.638], [-9.263, 2.602, 11.609], [-15.466, 2.612, 11.64], [-21.648, 2.606, 11.611], [-27.824, 2.6, 11.618], [-2.417, 0.473, 12.188], [-8.61, 0.47, 12.152], [-14.804, 0.475, 12.188], [-20.996, 0.475, 12.15], [-27.173, 0.464, 12.16], [-0.532, 1.792, 12.37], [-6.72, 1.794, 12.394], [-12.919, 1.795, 12.367], [-19.106, 1.799, 12.392], [-25.294, 1.789, 12.379], [-0.007, 3.932, 12.909], [-6.209, 3.943, 12.926], [-12.395, 3.936, 12.905], [-18.597, 3.947, 12.924], [-24.781, 3.934, 12.916], [-4.563, 1.723, 13.072], [-10.762, 1.708, 13.011], [-16.952, 1.725, 13.08], [-23.141, 1.713, 13.026], [-29.318, 1.705, 13.02], [-2.194, 2.678, 13.725], [-8.424, 2.657, 13.714], [-14.581, 2.68, 13.724], [-20.813, 2.667, 13.712], [-26.967, 2.653, 13.727], [-4.072, 3.969, 13.769], [-10.271, 3.944, 13.679], [-16.467, 3.97, 13.779], [-22.662, 3.958, 13.71], [-28.821, 3.939, 13.685], [-1.592, 0.455, 14.328], [-7.908, 0.435, 14.311], [-13.99, 0.454, 14.33], [-20.299, 0.448, 14.302], [-26.439, 0.429, 14.322], [-37.035, 6.785, 16.086], [-33.328, 2.622, 16.89], [-29.549, 1.792, 16.135], [-24.093, 6.4, 16.025], [-18.639, 2.498, 16.148], [-14.991, 2.643, 16.863], [-42.16, 6.189, 16.062], [-39.693, 2.577, 20.327], [-35.466, 4.563, 20.392], [-30.84, 4.467, 20.444], [-26.486, 1.895, 20.306], [-21.939, 3.437, 20.166], [-17.534, 4.701, 20.454], [-13.052, 0.935, 20.578], [-37.414, 5.423, 24.215], [-32.994, 2.298, 24.215], [-28.573, 3.548, 24.215], [-24.153, 4.798, 24.215], [-19.733, 1.673, 24.215], [-15.313, 2.923, 24.215], [-41.834, 4.173, 24.215], [-39.624, 2.61, 27.964], [-35.204, 3.86, 27.964], [-30.784, 5.111, 27.964], [-26.363, 1.985, 27.964], [-21.943, 3.235, 27.964], [-17.523, 4.486, 27.964], [-13.103, 1.36, 27.964]]}, "structure_relaxed_by_DFT": {"cell_angstrom": [[0.0, 4.376, 0.0], [-30.941, 0.0, 0.0], [0.0, 0.0, 33.464]], "elements": ["Si", "Si", "Si", "Si", "Si", "Co", "Co", "Co", "Co", "Co", "Si", "Si", "Si", "Si", "Si", "Co", "Co", "Co", "Co", "Co", "Co", "Co", "Co", "Co", "Co", "Co", "Co", "Co", "Co", "Co", "Si", "Si", "Si", "Si", "Si", "Si", "Si", "Si", "Si", "Si", "Si", "Si", "Si", "Si", "Si", "Co", "Co", "Co", "Co", "Co", "Si", "Si", "Si", "Si", "Si", "Co", "Co", "Co", "Co", "Co", "Co", "Co", "Co", "Co", "Co", "Co", "Co", "Co", "Co", "Co", "Si", "Si", "Si", "Si", "Si", "Si", "Si", "Si", "Si", "Si", "Si", "Si", "Si", "Si", "Si", "Co", "Co", "Co", "Co", "Co", "Si", "Si", "Si", "Si", "Si", "Co", "Co", "Co", "Co", "Co", "Co", "Co", "Co", "Co", "Co", "Co", "Co", "Co", "Co", "Co", "Si", "Si", "Si", "Si", "Si", "Si", "Si", "Si", "Si", "Si", "K", "K", "K", "K", "K", "K", "K", "K", "K", "K", "K", "K", "K", "K", "K", "K", "K", "K", "K", "K", "K", "K", "K", "K", "K", "K", "K", "K"], "positions_angstrom": [[-2.959, 2.656, 5.5], [-9.147, 2.656, 5.5], [-15.336, 2.656, 5.5], [-21.524, 2.656, 5.5], [-27.712, 2.656, 5.5], [-2.418, 0.489, 6.094], [-8.607, 0.489, 6.094], [-14.795, 0.489, 6.094], [-20.983, 0.489, 6.094], [-27.171, 0.489, 6.094], [-0.535, 1.741, 6.042], [-6.723, 1.741, 6.042], [-12.911, 1.741, 6.042], [-19.099, 1.741, 6.042], [-25.287, 1.741, 6.042], [-0.067, 3.885, 6.728], [-6.255, 3.885, 6.728], [-12.443, 3.885, 6.728], [-18.631, 3.885, 6.728], [-24.819, 3.885, 6.728], [-4.607, 1.748, 6.892], [-10.795, 1.748, 6.892], [-16.983, 1.748, 6.892], [-23.171, 1.748, 6.892], [-29.359, 1.748, 6.892], [-2.205, 2.664, 7.656], [-8.393, 2.664, 7.656], [-14.581, 2.664, 7.656], [-20.77, 2.664, 7.656], [-26.958, 2.664, 7.656], [-4.101, 3.984, 7.426], [-10.289, 3.984, 7.426], [-16.477, 3.984, 7.426], [-22.665, 3.984, 7.426], [-28.854, 3.984, 7.426], [-1.541, 0.422, 8.167], [-7.729, 0.422, 8.167], [-13.917, 0.422, 8.167], [-20.105, 0.422, 8.167], [-26.294, 0.422, 8.167], [-30.913, 2.6, 8.536], [-6.16, 2.6, 8.536], [-12.348, 2.6, 8.536], [-18.536, 2.6, 8.536], [-24.724, 2.6, 8.536], [-5.522, 0.472, 9.136], [-11.71, 0.472, 9.136], [-17.898, 0.472, 9.136], [-24.087, 0.472, 9.136], [-30.275, 0.472, 9.136], [-3.682, 1.784, 9.112], [-9.87, 1.784, 9.112], [-16.058, 1.784, 9.112], [-22.246, 1.784, 9.112], [-28.435, 1.784, 9.112], [-3.094, 3.92, 9.768], [-9.282, 3.92, 9.768], [-15.47, 3.92, 9.768], [-21.658, 3.92, 9.768], [-27.847, 3.92, 9.768], [-1.54, 1.732, 10.04], [-7.722, 1.732, 10.036], [-13.919, 1.733, 10.041], [-20.101, 1.734, 10.035], [-26.29, 1.73, 10.037], [-5.304, 2.662, 10.675], [-11.5, 2.664, 10.656], [-17.682, 2.663, 10.675], [-23.876, 2.662, 10.663], [-30.06, 2.661, 10.656], [-0.964, 3.971, 10.69], [-7.142, 3.971, 10.688], [-13.344, 3.973, 10.692], [-19.521, 3.974, 10.688], [-25.713, 3.969, 10.686], [-4.662, 0.413, 11.267], [-10.855, 0.407, 11.235], [-17.043, 0.416, 11.269], [-23.235, 0.408, 11.246], [-29.417, 0.405, 11.238], [-3.091, 2.61, 11.634], [-9.27, 2.6, 11.607], [-15.475, 2.611, 11.636], [-21.656, 2.606, 11.61], [-27.832, 2.597, 11.616], [-2.429, 0.473, 12.181], [-8.62, 0.466, 12.152], [-14.813, 0.475, 12.182], [-21.004, 0.473, 12.149], [-27.184, 0.459, 12.162], [-0.541, 1.793, 12.358], [-6.727, 1.795, 12.389], [-12.924, 1.796, 12.36], [-19.111, 1.801, 12.386], [-25.302, 1.79, 12.376], [-0.018, 3.929, 12.909], [-6.219, 3.942, 12.931], [-12.403, 3.934, 12.91], [-18.605, 3.946, 12.927], [-24.791, 3.933, 12.924], [-4.567, 1.71, 13.076], [-10.763, 1.696, 13.015], [-16.953, 1.711, 13.082], [-23.143, 1.704, 13.032], [-29.324, 1.692, 13.023], [-2.206, 2.678, 13.711], [-8.433, 2.654, 13.709], [-14.59, 2.679, 13.712], [-20.82, 2.669, 13.705], [-26.982, 2.645, 13.724], [-4.081, 3.959, 13.761], [-10.283, 3.932, 13.674], [-16.472, 3.958, 13.766], [-22.671, 3.955, 13.707], [-28.838, 3.925, 13.68], [-1.608, 0.461, 14.328], [-7.926, 0.433, 14.315], [-14.006, 0.459, 14.332], [-20.311, 0.45, 14.304], [-26.464, 0.42, 14.332], [-37.038, 6.812, 16.061], [-33.32, 2.636, 16.868], [-29.507, 1.754, 16.139], [-24.199, 6.502, 15.998], [-18.617, 2.511, 16.105], [-14.971, 2.658, 16.849], [-42.143, 6.164, 16.063], [-39.68, 2.636, 20.283], [-35.409, 4.548, 20.449], [-30.845, 4.494, 20.458], [-26.453, 1.882, 20.287], [-21.953, 3.444, 20.187], [-17.531, 4.713, 20.452], [-13.033, 0.905, 20.552], [-37.42, 5.423, 24.208], [-33.0, 2.298, 24.208], [-28.579, 3.548, 24.208], [-24.159, 4.798, 24.208], [-19.739, 1.672, 24.208], [-15.319, 2.923, 24.208], [-41.84, 4.173, 24.208], [-39.63, 2.61, 27.957], [-35.21, 3.86, 27.957], [-30.79, 5.11, 27.957], [-26.369, 1.985, 27.957], [-21.949, 3.235, 27.957], [-17.529, 4.485, 27.957], [-13.109, 1.36, 27.957]]}, "work_of_adhesion_is_capped": "The calculated work to part is larger than the metal's own work of cohesion, so the work of adhesion is the latter. The work to part is the interface's, and a margin of under about 0.1 J/m² doesn't settle which would break first.", "notes_on_the_results": {"warnings": ["The first layer's atoms have moved sideways against one another by 1.4 Å in rms, so that layer has turned or rearranged under the rest of the film, and the results are for that structure. In PET-MAD this placing takes 1.12 J/m² to part, against a median of 1.12 for all 16."]}, "run_times": ["search of a film's placings with PET-MAD (148 atoms): 189 s on 16 vCPUs (AMD EPYC).", "r²SCAN+rVV10 relaxation of a slab, 5 runs (28 to 148 atoms): 25 to 653 s each on 16 vCPUs (AMD EPYC, Intel Xeon)."]}